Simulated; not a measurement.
{"formula": "Cs2BaPaSe4", "space_group": "P2/m", "property": "refractive index and optical absorption", "method": {"name": "r²SCAN+rVV10 by independent particles, moved to HSE06's gap, without excitons, local fields, phonons or spin–orbit coupling", "program": "dft", "known_error": "We have no test on magnets, and in our tests on 54 other crystals with direct gaps over 1.2 eV, it missed the refractive index measured below the gap by 3% on average."}, "notes": ["Spin–orbit coupling, which is left out, splits a partly filled f shell, and may change the gap and this spectrum markedly.", "The onsets share the error of HSE06's gap. We have no test on such magnets, and in our tests on four magnetic dioxides of actinides HSE06 missed the measured gap by 0.3 eV on average.", "The remaining notes are on the crystal's structure and ground state.", "Few compounds of Pa have been made, so a missing competing phase is likelier than usual.", "A partly filled 5f shell has several states in r²SCAN, and a calculation can end in one that is up to 0.1 eV per atom above the lowest, with another gap and another ranking of the magnetic orders.", "r²SCAN puts the filled 5f levels of protactinium too high and the empty ones too low, so the real gap may be much wider than r²SCAN's.", "With spin–orbit coupling a gap in r²SCAN+rVV10 is usually too narrow, so it needn't be nearer the real one than the gap without.", "r²SCAN+rVV10 can choose the wrong magnetic order, or give one to a crystal that really has none."], "caution": "Some of these results are doubtful; see the notes after them.", "structure": {"cell": {"a": 7.944, "b": 4.472, "c": 8.675, "beta": 107.16}, "sites": [["Cs", "1a", 0, 0, 0], ["Cs", "1e", 0.5, 0.5, 0], ["Ba", "1f", 0, 0.5, 0.5], ["Pa", "1g", 0.5, 0, 0.5], ["Se", "2m", 0.2698, 0, 0.696], ["Se", "2n", 0.2969, 0.5, 0.3107]], "relaxed_in": "r²SCAN+rVV10", "starting_structure": "a calculated one from the Alexandria database"}, "values": {"refractive_index_at_long_wavelengths": 2.1, "electronic_permittivity": 4.43, "refractive_index_at_589_nm": 2.2, "refractive_index_at_589_nm_by_polarisation": {"at 36° from c": 2.13, "along b": 2.21, "at 19° from a": 2.26}, "birefringence_at_long_wavelengths": 0.094, "birefringence_at_589_nm": 0.124, "abbe_number": null, "onset_of_direct_absorption_at_1_per_μm_eV": 2.47, "onset_above_band_gap_eV": 0.26, "onset_of_direct_absorption_at_10_per_μm_eV": 4.24, "direct_absorption_at_589_nm_per_μm": 0, "efficiency_of_an_ideal_solar_cell_0.5_μm_thick_by_direct_absorption_percent": 8.2}, "ground_state": {"method": "r²SCAN+rVV10", "program": "dft", "energy_above_hull_meV_per_atom": 0, "magnetic_order": "antiferromagnetic", "kind_of_order_is_decided_in_this_method": false}, "notes_on_the_results": {"notes": ["Every transition is moved up by 1.37 eV, which makes the least direct gap 2.22 eV, as in HSE06. That is also its band gap, to within 0.02 eV.", "The transition across r²SCAN+rVV10's least direct gap is forbidden or nearly so: its Kane energy 2|p|²/m is under 0.01 eV. The first transition at that point whose mean Kane energy is 1 eV or more lies 2.20 eV higher.", "Some polarisation reaches 1 per μm at 2.39 eV, but from 3.52 to 3.77 eV none does, and only at 3.84 eV do they all. The first polarisation lies nearly perpendicular to the bc plane and the last at 47° from c, 49° apart. In between, the strongest absorption falls back to 0.61 per μm, at 3.14 eV.", "Up to 9 eV, the mean ε₂, smoothed by 0.1 eV, has peaks of 4.9 at 5.0 eV, 4.7 at 6.3 eV and 6.4 at 8.3 eV.", "The mean index rises by 0.0661 from 656 to 486 nm, for an Abbe number of 18.2, which doesn't count, since the crystal absorbs at or near those wavelengths.", "Sunlight (AM1.5G) offers 10.4 mA/cm² above the band gap of 2.21 eV, of which a film 500 nm thick on a mirror, with no reflection at its front, absorbs 4.7. With only the radiative loss of a perfect absorber with that gap, a film's efficiency would be 8.2%. That is as uncertain as the absorption near the edge.", "The shift exceeds the gap that it corrects, so the strength of the absorption near the edge is uncertain. Where that absorption is strong, the index is uncertain too, even at long wavelengths. In a magnet one shift for all transitions is crude, and those within an ion's own shell, which colour many such crystals, are missing. With Pa, spin–orbit coupling could lower the edge by anything from almost nothing to about 1.2 eV, and no value from this spectrum is corrected for that. If p, d or f levels of Pa form a band edge, spin–orbit coupling mixes them, which can brighten a weak or forbidden transition, though not one that parity forbids, and can shrink the spread between polarisations. r²SCAN+rVV10 misplaces the f levels of Pa, so the transitions from or to them are unreliable.", "A weaker band lies below the main absorption, and the onset at 1 per μm may be either's.", "The remaining notes are on the crystal's structure and ground state.", "The ground state's moments on protactinium are the spins alone, without the orbital moments that spin–orbit coupling brings. The real moments on protactinium, and their order, may be quite different, or they may vanish.", "The magnetic order is undecided, since the lowest states are too close to rank with confidence.", "The gap depends on the order: in r²SCAN+rVV10 and on the same k-points, another state, with a net moment of 1.0 μB per formula unit, has a gap that is 0.13 eV narrower."]}, "run_times": {"this_property": ["HSE06 single point with band energies, 2 runs (16 atoms, 20 k-points, bands at 9 k-points, spin-polarised): 10 to 11 min each on 32 vCPUs (Intel Xeon).", "PBEsol+U single point, 3 runs (16 atoms, 6 k-points, spin-polarised): 19 s to 1.7 min each on 4 vCPUs (Intel Xeon), summing to 2.6 min.", "PBEsol+U search for the lowest filling of the orbitals (16 atoms, 6 k-points, spin-polarised, light settings): 6.0 min on 4 vCPUs (Intel Xeon).", "r²SCAN+rVV10 single point with independent-particle optics, 2 runs (16 atoms, 72 k-points, spin-polarised): 2.2 min (1 k-point for the optics, 62 empty bands) and 41 min (134 empty bands, k·p interpolation between the k-points) on 16 vCPUs (Intel Xeon).", "Together these used 24 vCPU-hours."]}}